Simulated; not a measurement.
{"formula": "Ca8PdAu2", "space_group": "C2/m", "property": "electric field gradients and quadrupole couplings", "method": {"name": "r²SCAN", "program": "our DFT code", "known_error": "These runs use's own PAW data, which differ from the ground state's."}, "notes": ["The gradients are for atoms at rest. Vzz is the tensor's principal value of largest size. A coupling is the size of eQVzz/h, for the isotope's tabulated quadrupole moment Q (Stone, IAEA, INDC(NDS)-0833, 2021). A site's number counts its element's sites in the structure's order.", "Spin–orbit coupling is left out, which can move the gradients at and beside Au. In our tests it moved some heavy elements' by next to nothing, and Bi's in Bi₂Se₃ by over half."], "caution": "Some of these results are doubtful; see the notes after them.", "values": {"sites": {"Ca1": {"Vzz_1e21_V_per_m2": -3.77, "asymmetry": 0.08, "isotope": "43Ca", "quadrupole_coupling_size_MHz": 3.72, "highest_NQR_line_MHz": 0.797}, "Ca2": {"Vzz_1e21_V_per_m2": 2.16, "asymmetry": 0.62, "isotope": "43Ca", "quadrupole_coupling_size_MHz": 2.13, "highest_NQR_line_MHz": 0.439}, "Ca3": {"Vzz_1e21_V_per_m2": 2.57, "asymmetry": 0.74, "isotope": "43Ca", "quadrupole_coupling_size_MHz": 2.53, "highest_NQR_line_MHz": 0.511}, "Pd": {"Vzz_1e21_V_per_m2": -3.87, "asymmetry": 0.83, "isotope": "105Pd", "quadrupole_coupling_size_MHz": 61.7, "highest_NQR_line_MHz": 16.8}, "Au": {"Vzz_1e21_V_per_m2": -13.7, "asymmetry": 0.53, "Vzz_axis": "at 68° to its shortest bond (to Ca)", "isotope": "197Au", "quadrupole_coupling_size_MHz": 182, "highest_NQR_line_MHz": 94.9}}}, "structure": {"cell": {"a": 12.718, "b": 9.083, "c": 6.877, "beta": 107.69}, "sites": [["Ca", "4i", 0.1328, 0, 0.741], ["Ca", "4i", 0.4229, 0, 0.2229], ["Ca", "8j", 0.1492, 0.2045, 0.2495], ["Pd", "2a", 0, 0, 0], ["Au", "4i", 0.3192, 0, 0.5607]], "relaxed_in": "r²SCAN", "starting_structure": "a guess, made by putting other elements into a known structure and scaling its cell"}, "ground_state": {"method": "r²SCAN", "program": "our DFT code", "energy_above_hull_meV_per_atom": 53, "magnetic_order": "none"}, "notes_on_the_results": {"notes": ["At Au, a coarser mesh of k-points changes the gradient by 5%.", "By Löwdin's projections in our DFT code, Au's d orbitals hold 9.68 electrons, and dxy + dx²−y² − (dxz + dyz)/2 − dz² is −0.01, with z along the axis of Vzz. These counts move charge from anions to cations, so they compare only between sites with like neighbours, and to about 0.03 electron. A positive imbalance makes Vzz more positive, but uneven p orbitals, which aren't counted, often outweigh it.", "The gradient at Pd is what is left of large parts that cancel. In our repeats of gradients over 0.3 × 10²¹ V/m² that passed our other checks, our DFT code's and VASP's sizes differed by over a quarter at 3 of 36 sites of Pd.", "The gradient at Au is less sure than the known error says. Those of linear gold(I) were 11 to 38% too small, and those of square-planar gold(III) up to 1.9 mm/s off, most of all where the measured one is near zero.", "At Ca1, Ca2, Ca3 and Pd, a coarser mesh of k-points may change the gradient by up to a quarter, or by 0.04 × 10²¹ V/m² where it is small.", "Where the asymmetry is near 1, Vzz's sign and axis say little."]}, "run_times": {"this_property": ["Our DFT code, r²SCAN single point with electric field gradients (11 atoms, 490 k-points): 1.9 min on 4 vCPUs (Intel Xeon).", "Our DFT code, r²SCAN single point with electric field gradients on a coarser k-mesh as a check (11 atoms, 252 k-points): 39 s on 4 vCPUs (Intel Xeon).", "Our DFT code, r²SCAN single point (11 atoms, 252 k-points): 21 s on 16 vCPUs (AMD EPYC).", "Together these used 16 vCPU-minutes."]}}